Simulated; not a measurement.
{"formula": "CaCuTeO5", "space_group": "C2/c", "property": "band gap", "method": {"name": "HSE06, without phonons or spin–orbit coupling, but for the values that name the coupling", "program": "dft", "known_error": "In our tests on nine magnetic oxides of copper, HSE06's gap was always wider than the measured one, by 1.4 eV on average."}, "notes": ["Whether the gap is direct is judged in the zone of the magnetic cell, which is twice as large as the crystal's primitive cell and folds its bands.", "Excitations within a partly filled d shell can absorb light far below this gap.", "That is with the moments along c, and is only an estimate, since a magnet's band edges may be other states in the two methods.", "The remaining notes are on the crystal's structure and ground state.", "r²SCAN can choose the wrong magnetic order, or give one to a crystal that really has none."], "values": {"band_gap_eV": 3.48, "gap_type": "indirect", "least_direct_gap_eV": 3.52, "band_gap_with_spin_orbit_eV": 3.47, "sizes_of_the_largest_moments_within_atomic_spheres_μB": {"Cu": 0.76}}, "structure": {"cell": {"a": 6.22, "b": 9.335, "c": 7.374, "beta": 111.04}, "sites": [["Ca", "4e", 0, 0.3274, 0.25], ["Cu", "4e", 0, 0.676, 0.25], ["Te", "4a", 0, 0, 0], ["O", "4e", 0, 0.0722, 0.25], ["O", "8f", 0.0741, 0.1954, 0.5791], ["O", "8f", 0.1783, 0.4674, 0.9303]], "relaxed_in": "r²SCAN", "starting_structure": "a calculated one from the Alexandria database"}, "ground_state": {"method": "r²SCAN", "program": "dft", "energy_above_hull_meV_per_atom": 54, "band_gap_eV": 1.1, "band_gap_with_spin_orbit_eV": 1.09, "magnetic_order": "antiferromagnetic"}, "notes_on_the_results": {"notes": ["The gap with spin–orbit coupling is HSE06's, less the 0.01 eV that the coupling takes from the gap in r²SCAN on this structure."]}, "run_times": {"this_property": ["HSE06 single point with band energies (32 atoms, 24 k-points, bands at 7 k-points, spin-polarised): 86 s on 16 vCPUs (AMD EPYC)."]}}